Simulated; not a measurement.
{"formula": "NaMnInCl4", "space_group": "P2_1/m", "property": "orbital make-up of the electronic states", "method": {"name": "r²SCAN+U+rVV10 (U = 1.7 eV on Mn), with Löwdin's projections of the states", "program": "our DFT code", "known_error": "In our tests on eleven compounds of Cr to Ni, VASP's U, which acts on other orbitals than our DFT code's, gave the d states 1 to 9 points more of the valence edge, in one made the lowest empty state another band's, and moved the d states' centre up by up to 0.4 eV and the anion's p down by up to 0.6 in the five where those were compared, while another choice of orbitals often changes a share by 10 to 60% of itself."}, "notes": ["Our DFT code projects the states on free atoms' orbitals, made orthogonal by Löwdin's method, and our own script averages over energy, so counts and shares are approximate.", "A shell's centre is the mean energy of the middle 80% of its filled states, over all its element's atoms, and its marks are the means around their 10% and 90% points. Its count includes its share of the bonds, so a formally empty shell has one too.", "Energies are from the valence-band top, and states are counted down to −12 eV, or −17 for In 5s, In 5p and Cl 3p. A shell may have gaps between its marks, so its centre is a mean and needn't be a level. Weight in a distant band can pull a mark far out, and the centre too.", "The U lowers the filled states of the shell that it acts on and raises the empty ones, so these figures depend on its size.", "The shares of the highest filled and the lowest empty state are means over any states that are degenerate with them. Those within 0.3 eV can differ, since a flatter band nearby can outweigh that state.", "The rest of the states lies in shells that aren't named, such as most elements' outer s, or in no orbital, as between the atoms. Most metals' empty p shells aren't projected on, so their neighbours' counts and shares take in part of that weight.", "These states are calculated without spin–orbit coupling, which would split In 5p.", "The remaining notes are on the crystal's structure and ground state.", "In our tests on five chlorides and bromides, the gap in r²SCAN with a U was up to 1.5 eV too narrow.", "r²SCAN+U+rVV10 can choose the wrong magnetic order, or give one to a crystal that really has none."], "values": {"filled_shells": {"Mn 3d": {"electrons_per_atom": 5.2, "centre_eV": -3.03, "lower_mark_eV": -4.3, "upper_mark_eV": -1.0}, "In 5s": {"electrons_per_atom": 1.9, "centre_eV": -1.88, "lower_mark_eV": -4.6, "upper_mark_eV": -0.2}, "In 5p": {"electrons_per_atom": 0.7, "centre_eV": null, "lower_mark_eV": null, "upper_mark_eV": -1.8}, "Cl 3p": {"electrons_per_atom": 5.6, "centre_eV": -2.54, "lower_mark_eV": -4.1, "upper_mark_eV": -1.2}}, "shares_within_0.3_eV_of_the_valence_band_top_percent": {"Cl 3p": 46, "In 5s": 43, "Mn 3d": 8, "In 5p": 1, "the rest": 2}, "shares_within_0.3_eV_of_the_conduction_band_bottom_percent": {"In 5p": 59, "Mn 3d": 19, "Cl 3p": 8, "the rest": 14}, "shares_of_the_highest_filled_state_percent": {"Cl 3p": 49, "In 5s": 41, "Mn 3d": 8, "In 5p": 1, "the rest": 1}, "shares_of_the_lowest_empty_state_percent": {"In 5p": 72, "Cl 3p": 8, "Mn 3d": 7, "the rest": 13}}, "structure": {"cell": {"a": 6.75, "b": 6.928, "c": 8.423, "beta": 107.62}, "sites": [["Na", "2e", 0.2145, 0.25, 0.0572], ["Mn", "2e", 0.7622, 0.25, 0.1769], ["In", "2e", 0.2407, 0.25, 0.5594], ["Cl", "2e", 0.5282, 0.25, 0.9056], ["Cl", "2e", 0.5661, 0.25, 0.3644], ["Cl", "4f", -0.0046, 0.494, 0.7816]], "relaxed_in": "r²SCAN+U+rVV10 (U = 1.7 eV on Mn)", "starting_structure": "a calculated one from the Alexandria database"}, "ground_state": {"method": "r²SCAN+U+rVV10", "program": "our DFT code", "energy_above_hull_meV_per_atom": 86, "magnetic_order": "antiferromagnetic"}, "notes_on_the_results": {"notes": ["Part of In 5p lies far down, among the s bands, which pull its lower mark down to −14.8 eV, and can pull its centre too, which comes out at −5.25 eV, so neither is given as a value."]}, "run_times": {"this_property": ["Our DFT code, r²SCAN+U+rVV10 single point with density of states (28 atoms, 36 k-points, 280-point k-mesh for the density of states, spin-polarised): 6.8 min on 16 vCPUs (Intel Xeon)."]}}